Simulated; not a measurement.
{"formula": "Ba2InGaS5", "space_group": "Cmc2_1", "property": "Seebeck coefficient against doping and temperature", "of": {"carriers": "holes"}, "method": {"name": "Boltzmann equation at a constant relaxation time, on HSE06's bands with spin–orbit coupling, as our own script fitted them to its levels and r²SCAN's", "program": "The DFT code and BoltzTraP2 26.3.1", "known_error": "In our only tests with gaps over 1 eV in r²SCAN, on three oxides and TiCoSb, whose gaps reach 2.2 eV, it fell short of all 14 measured coefficients, typically by a third. Our checks add no k-points between the lines that a note describes, so a value can occasionally be off by several times what they show, above all where many bands cross near an edge, as in a supercell."}, "notes": ["Each mass is that of one parabolic band with as many holes and the same conductivity or Seebeck coefficient.", "The values without an axis are for grains of all orientations side by side.", "While one sign of carrier conducts, the coefficient depends on how the relaxation time changes with energy, and not on its length. The second set of values has scattering in proportion to the density of states, which in doped crystals missed measurements by more, nearly always falling short, and sometimes had the wrong sign.", "The highest power factor is sought among the dopings of 10¹⁷ to 10²¹ per cm³ that give the coefficient the carriers' own sign, and leave the Fermi level within 0.5 eV of the gap.", "Doping only moves the Fermi level in the static crystal's bands, which is crude at 10²¹ per cm³. Phonon drag and polarons are left out, and whether the crystal can be so doped or so heated isn't calculated.", "The remaining notes are on the crystal's structure and ground state.", "The gap in r²SCAN+rVV10 is typically 20 to 30% too narrow, by our tests."], "values": {"net_doping_per_cm3": [1e+18, 1e+19, 1e+20, 1e+21], "seebeck_coefficient_microvolt_per_K": {"300 K": [536, 341, 169, 64], "600 K": [662, 464, 274, 118], "900 K": [732, 534, 339, 162]}, "seebeck_coefficient_with_scattering_by_density_of_states_microvolt_per_K": {"300 K": [457, 262, 91, 7], "600 K": [569, 371, 181, 36], "900 K": [639, 441, 246, 75]}, "seebeck_coefficient_by_axis_microvolt_per_K": {"a": {"300 K": [523, 327, 156, 68], "600 K": [655, 458, 269, 124], "900 K": [735, 537, 342, 171]}, "b": {"300 K": [555, 360, 184, 64], "600 K": [669, 471, 278, 111], "900 K": [727, 529, 333, 150]}, "c": {"300 K": [559, 364, 189, 58], "600 K": [671, 473, 280, null], "900 K": [730, 532, 336, null]}}, "conductivity_over_relaxation_time_1e18_per_ohm_m_s": {"300 K": [0.02, 0.19, 1.7, 11], "600 K": [0.013, 0.13, 1.2, 9.0], "900 K": [0.0094, 0.094, 0.91, 7.3]}, "conductivity_over_relaxation_time_by_axis_1e18_per_ohm_m_s": {"a": {"300 K": [0.036, 0.35, 2.9, 17], "600 K": [0.022, 0.22, 2.0, 14], "900 K": [0.015, 0.15, 1.5, 12]}, "b": {"300 K": [0.01, 0.1, 0.98, 6.8], "600 K": [0.0078, 0.077, 0.74, 5.6], "900 K": [0.0056, 0.055, 0.54, 4.3]}, "c": {"300 K": [0.013, 0.13, 1.2, 9.1], "600 K": [0.01, 0.099, 0.96, null], "900 K": [0.0072, 0.072, 0.7, null]}}, "fermi_level_below_the_valence_band_top_eV": {"300 K": [-0.1, -0.04, 0.04, 0.16], "600 K": [-0.27, -0.15, -0.02, 0.14], "900 K": [-0.47, -0.29, -0.11, 0.09]}, "conductivity_mass_in_electron_masses": {"300 K": [1.4, 1.4, 1.7, 2.6], "600 K": [2.1, 2.2, 2.3, 3.1], "900 K": [3.0, 3.0, 3.1, 3.8]}, "seebeck_mass_in_electron_masses": {"300 K": [1.4, 1.4, 1.6, 2.2], "600 K": [1.8, 1.9, 1.9, 2.2], "900 K": [2.1, 2.1, 2.1, 2.3]}, "highest_power_factor_over_relaxation_time_1e10_W_per_m_K2_s": {"300 K": 5.5, "600 K": 13, "900 K": 19}, "doping_at_that_power_factor_per_cm3": {"300 K": 4e+20, "600 K": 5e+20, "900 K": 9e+20}, "seebeck_coefficient_at_that_power_factor_microvolt_per_K": {"300 K": 104, "600 K": 154, "900 K": 168}, "gap_of_these_bands_eV": 2.66}, "structure": {"cell": {"a": 3.963, "b": 18.193, "c": 12.611}, "sites": [["Ba", "4a", 0, 0.1166, 0], ["Ba", "4a", 0, 0.1289, 0.3721], ["In", "4a", 0, 0.215, 0.659], ["Ga", "4a", 0, 0.4383, 0.2477], ["S", "4a", 0, 0.052, 0.6467], ["S", "4a", 0, 0.2899, 0.0249], ["S", "4a", 0, 0.3157, 0.3016], ["S", "4a", 0, 0.3512, 0.6839], ["S", "4a", 0, 0.4989, 0.4009]], "relaxed_in": "r²SCAN+rVV10", "starting_structure": "a calculated one from the Alexandria database"}, "ground_state": {"method": "r²SCAN+rVV10", "program": "dft", "energy_above_hull_meV_per_atom": 29, "magnetic_order": "none"}, "notes_on_the_results": {"notes": ["The bands are r²SCAN's, corrected by a fit to HSE06's own levels at 36 k-points. Near the edges the fit misses a point that is left out of it by about 4 meV, on average.", "The bands have a gap of 2.66 eV, against a gap of 2.02 eV in r²SCAN with spin–orbit coupling.", "The sums count the calculated bands' states within 1.2 eV of the band edges, with BoltzTraP2's limit on the Fermi function's argument (fd._FD_XMAX) set to 60. For the second set, our script finds the mean squared velocity at each energy in bins of 0.005 meV, on up to eight randomly shifted k-meshes.", "BoltzTraP2 interpolated the bands from 432 k-points that symmetry leaves distinct, and misses further points near the edges by about 2 meV. The crystal's lattice planes lie up to 12.6 Å apart, so each k-point near a band edge was put on a line of 16 across the zone, at right angles to those planes. As a check, the sums were repeated with lines of half as many, and with a Fourier series that is smoother from one line to the next, each time with other random shifts. That changes the given tables of Seebeck coefficients and conductivities by 5% or less, with a coefficient's size taken as at least 86 μV/K and at most 500. Any that it changes by over 5%, or doesn't give, is null, as is an axis's coefficient wherever its conductivity is. So is any mass or power factor that rests on one, or itself changes by over 10%, or whose best doping isn't settled."]}, "run_times": {"this_property": ["r²SCAN single point, 2 runs (18 atoms): 15 s (20 k-points) and 39 s (80 k-points) on 4 vCPUs (AMD EPYC).", "r²SCAN single point with band energies (18 atoms, 20 k-points, bands at 48 k-points): 24 s on 16 vCPUs (AMD EPYC).", "r²SCAN single point with band energies (18 atoms, 20 k-points, bands at 8 k-points): 23 s on 4 vCPUs (AMD EPYC).", "r²SCAN+SOC single point with band energies, 4 runs (18 atoms, 20 k-points): from 27 s (bands at 6 k-points) to 2.9 min (bands at 92 k-points) on 16 vCPUs (Intel Xeon), summing to 5.1 min.", "Gaussian-process model of a hybrid's correction to the bands, 3 runs: 3 to 4 s each on 4 vCPUs (Intel Xeon), summing to 11 s.", "HSE06+SOC single point with band energies, 3 runs (18 atoms, 10 k-points, light settings): from 2.3 min to 4.1 min (both of those: bands at 9 k-points) on 32 vCPUs (Intel Xeon), summing to 9.9 min.", "r²SCAN+SOC single point with band energies, 3 runs (18 atoms, 20 k-points, bands at 100 k-points): 4.0 to 5.2 min each on 16 vCPUs (Intel Xeon), summing to 13 min.", "BoltzTraP2, band interpolation and Boltzmann transport, 3 runs (18 atoms, 36 bands): from 27 s (224 irreducible k-points) to 35 s (432 irreducible k-points) on 4 vCPUs (AMD EPYC), summing to 92 s.", "Together these used 11 vCPU-hours."]}}